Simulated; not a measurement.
{"formula": "BaEu(OH)2Cl2", "space_group": "P3m1", "property": "band gap", "method": {"name": "HSE06, without phonons or spin–orbit coupling", "program": "our DFT code", "known_error": "In our tests on three rock-salt chalcogenides of divalent europium, HSE06's gap was 1 to 1.5 eV narrower than the measured one, and we have no test on its other compounds."}, "notes": ["The least direct gap is taken within one spin.", "With divalent europium this gap depends on the code: VASP's is usually about 0.3 eV narrower than our DFT code's.", "HSE06 with spin–orbit coupling isn't set up here for magnets.", "The remaining notes are on the crystal's structure and ground state.", "r²SCAN can make the volume of a compound of divalent Eu 5% too small.", "Going by its formulas, the lowest mixture of competing phases holds more trivalent Eu than the crystal does. r²SCAN binds that ion too weakly, and so puts the crystal too low against that mixture, by up to about 40 meV per atom.", "r²SCAN puts europium's filled 4f states too high, so the real gap may be much wider than r²SCAN's.", "r²SCAN can choose the wrong magnetic order, or give one to a crystal that really has none."], "caution": "The crystal's structure or ground state is in some doubt; see the notes after the results.", "values": {"band_gap_eV": 2.53, "gap_type": "indirect", "valence_top_at": "K", "conduction_bottom_at": "Γ", "least_direct_gap_eV": 2.61, "least_direct_gap_at": "Γ", "band_gap_with_spin_orbit_eV": null}, "structure": {"cell": {"a": 4.28, "c": 10.07}, "sites": [["Ba", "1a", 0, 0, 0], ["Eu", "1b", "1/3", "2/3", 0.4994], ["O", "1c", "2/3", "1/3", 0.0762], ["O", "1c", "2/3", "1/3", 0.5573], ["H", "1c", "2/3", "1/3", 0.1722], ["H", "1c", "2/3", "1/3", 0.6532], ["Cl", "1a", 0, 0, 0.3207], ["Cl", "1b", "1/3", "2/3", 0.798]], "relaxed_in": "r²SCAN", "starting_structure": "a calculated one from the Open Quantum Materials Database"}, "ground_state": {"method": "r²SCAN", "program": "our DFT code", "energy_above_hull_meV_per_atom": 38, "band_gap_eV": 0.58, "magnetic_order": "ferromagnetic", "kind_of_order_is_decided_in_this_method": false}, "notes_on_the_results": {"notes": ["Both edges belong to the majority spin.", "The remaining notes are on the crystal's structure and ground state.", "The magnetic order is undecided, since the lowest states are too close to rank with confidence.", "The gap depends on the order: in r²SCAN and on the same k-points, another state, with opposed spins and no net moment, has a gap that is 0.07 eV wider."]}, "run_times": {"this_property": ["Our DFT code, HSE06 single point with band energies (8 atoms, 50 k-points, bands at 4 k-points, spin-polarised): 14 s on 16 vCPUs (AMD EPYC)."]}}